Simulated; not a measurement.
{"formula": "La2RuAg", "space_group": "P2/m", "property": "electric field gradients and quadrupole couplings", "method": {"name": "r²SCAN", "program": "dft", "known_error": "In our tests on 74 crystals, 83 quadrupole couplings of various elements lay typically 10% from the measured ones, and within 25% four times in five, though small ones can be far off."}, "notes": ["The gradients are for atoms at rest. Vzz is the tensor's principal value of largest size. A coupling is the size of eQVzz/h, for the isotope's tabulated quadrupole moment Q (Stone, IAEA, INDC(NDS)-0833, 2021)."], "caution": "Some of these results are doubtful; see the notes after them.", "values": {"sites": {"La": {"Vzz_1e21_V_per_m2": 8.29, "asymmetry": 0.28, "Vzz_axis": "at 57° to its shortest bond (to Ru)", "isotope": "139La", "quadrupole_coupling_size_MHz": 41.3, "highest_NQR_line_MHz": 8.78}, "Ru": {"Vzz_1e21_V_per_m2": -10.9, "asymmetry": 0.22, "isotope": "101Ru", "quadrupole_coupling_size_MHz": 121, "highest_NQR_line_MHz": 36.0}, "Ag": {"Vzz_1e21_V_per_m2": 2.31, "asymmetry": 0.09}}}, "structure": {"cell": {"a": 3.482, "b": 3.792, "c": 7.762, "beta": 98.31}, "sites": [["La", "2m", 0.4102, 0, 0.2214], ["Ru", "1b", 0, 0.5, 0], ["Ag", "1f", 0, 0.5, 0.5]], "relaxed_in": "r²SCAN", "starting_structure": "a calculated one from the Alexandria database"}, "ground_state": {"method": "r²SCAN", "program": "dft", "energy_above_hull_meV_per_atom": 42, "magnetic_order": "none"}, "notes_on_the_results": {"notes": ["At Ru and Ag, a coarser mesh of k-points may change the gradient by up to a quarter, or by 0.04 × 10²¹ V/m² where it is small."]}, "run_times": {"this_property": ["r²SCAN single point with electric field gradients, 2 runs (4 atoms): 22 s (3,888 k-points) and 58 s (10,032 k-points) on 16 vCPUs (AMD EPYC)."]}}